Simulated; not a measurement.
{"formula": "MgSc2Hf3N6", "space_group": "C2/m", "property": "electric field gradients and quadrupole couplings", "method": {"name": "r²SCAN", "program": "dft", "known_error": "In our tests on 74 crystals, 83 quadrupole couplings of various elements lay typically 10% from the measured ones, and within 25% four times in five, though small ones can be far off."}, "notes": ["The gradients are for atoms at rest. Vzz is the tensor's principal value of largest size. A coupling is the size of eQVzz/h, for the isotope's tabulated quadrupole moment Q (Stone, IAEA, INDC(NDS)-0833, 2021). A site's number counts its element's sites in the structure's order.", "Spin–orbit coupling is left out, which can move the gradients at and beside Hf. In our tests it moved some heavy elements' by next to nothing, and Bi's in Bi₂Se₃ by over half."], "caution": "Some of these results are doubtful; see the notes after them.", "values": {"sites": {"Mg": {"Vzz_1e21_V_per_m2": 0.03}, "Sc": {"Vzz_1e21_V_per_m2": 0.1, "asymmetry": 0.03, "Vzz_axis": "towards a neighbouring N", "isotope": "45Sc", "quadrupole_coupling_size_MHz": 0.556, "highest_NQR_line_MHz": 0.119}, "Hf1": {"Vzz_1e21_V_per_m2": 1.31, "asymmetry": 0.01, "isotope": "177Hf", "quadrupole_coupling_size_MHz": 107, "highest_NQR_line_MHz": 22.9}, "Hf2": {"Vzz_1e21_V_per_m2": 1.11, "asymmetry": 0.36, "isotope": "177Hf", "quadrupole_coupling_size_MHz": 90.7, "highest_NQR_line_MHz": 19.2}, "N1": {"Vzz_1e21_V_per_m2": -0.05, "asymmetry": 0.28, "isotope": "14N", "quadrupole_coupling_size_MHz": 0.026, "highest_NQR_line_MHz": 0.021}, "N2": {"Vzz_1e21_V_per_m2": 0.36, "asymmetry": 0.04, "isotope": "14N", "quadrupole_coupling_size_MHz": 0.18, "highest_NQR_line_MHz": 0.136}, "N3": {"Vzz_1e21_V_per_m2": -0.53, "asymmetry": 0.17, "isotope": "14N", "quadrupole_coupling_size_MHz": 0.26, "highest_NQR_line_MHz": 0.206}}}, "structure": {"cell": {"a": 13.857, "b": 3.18, "c": 6.359, "beta": 103.22}, "sites": [["Mg", "2a", 0, 0, 0], ["Sc", "4i", 0.3341, 0, 0.6682], ["Hf", "2c", 0, 0, 0.5], ["Hf", "4i", 0.3349, 0, 0.1659], ["N", "4i", 0.1652, 0, 0.5862], ["N", "4i", 0.168, 0, 0.08], ["N", "4i", 0.4985, 0, 0.2543]], "relaxed_in": "r²SCAN", "starting_structure": "a calculated one from the Alexandria database"}, "ground_state": {"method": "r²SCAN", "program": "dft", "energy_above_hull_meV_per_atom": 12, "magnetic_order": "none"}, "notes_on_the_results": {"notes": ["At Sc, a coarser mesh of k-points changes the gradient by 22%.", "At Mg, Hf1, Hf2, N1, N2 and N3, a coarser mesh of k-points may change the gradient by up to a quarter, or by 0.04 × 10²¹ V/m² where it is small.", "At Mg the asymmetry comes out as 0.24, and 25Mg's coupling and highest NQR line as 0.127 and 0.038 MHz. Only Vzz is given as a value, and it shows only that the gradient is near zero, since in a metal so small a one may be mostly the k-mesh's noise."]}, "run_times": {"this_property": ["r²SCAN single point with electric field gradients, 2 runs (12 atoms): 15 s (756 k-points) and 24 s (1,440 k-points) on 16 vCPUs (AMD EPYC)."]}}